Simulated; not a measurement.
{"formula": "CaF2", "space_group": "Fm-3m", "property": "point defect", "of": {"defect": "V on Ca's site"}, "method": {"name": "DD-RSH-CAM supercell at one k-point, with the atoms relaxed from where r²SCAN left them after a search in PBEsol, and corrected for its size, with r²SCAN's changes of energy in a larger supercell of 117 atoms", "program": "Our DFT code for the hybrid's energies, with VASP 6.6.1 for the search and the defect's orbitals, our DFT code for the band gap and the permittivities, and pydefect 0.10.1 for the correction", "known_error": "Only four levels of V to Ni in semiconductors were checked, which were 0.5 eV from measured ones on average and up to 1.2; those tests had no larger supercell and no relaxation in the hybrid. Those checks against measurement, and any on this hybrid's levels in the notes, took its energies from VASP, and weren't repeated with our DFT code's, which are used here."}, "notes": ["Where V has a partly filled d or f shell, its levels are less sure, since its starting structures and spins are r²SCAN's, and a hybrid too can misplace such a shell.", "The remaining notes are on the crystal's structure and ground state.", "The gap of a halide in r²SCAN is typically 25 to 35% too narrow, by our tests."], "caution": "Some of these results are doubtful; see the notes after them.", "values": {"host_band_gap_eV": 13.34, "stable_charges": [3, 2, 1, 0, -1], "transition_levels": [{"charges": "+3/+2", "above_valence_band_eV": 2.36, "below_conduction_band_eV": 10.98}, {"charges": "+2/+1", "above_valence_band_eV": 4.07, "below_conduction_band_eV": 9.27}, {"charges": "+1/0", "above_valence_band_eV": 8.07, "below_conduction_band_eV": 5.27}, {"charges": "0/-1", "above_valence_band_eV": 12.3, "below_conduction_band_eV": 1.04}], "capture_of_a_carrier": {"charge_before": 0, "captures": "hole", "zero_phonon_line_eV": 8.07, "relaxation_energy_eV": 2.36, "mean_phonon_energy_meV": 47, "huang_rhys_factor": 50.4, "classical_barrier_to_nonradiative_capture_eV": 3.45, "emission_peak_if_radiative_eV": 5.71, "emission_width_at_300_K_eV": 0.92}}, "structure": {"cell": {"a": 5.44}, "sites": [["Ca", "4a", 0, 0, 0], ["F", "8c", 0.25, 0.25, 0.25]], "relaxed_in": "r²SCAN", "starting_structure": "a measured one from the Crystallography Open Database"}, "ground_state": {"method": "r²SCAN", "program": "our DFT code", "energy_above_hull_meV_per_atom": 0, "magnetic_order": "none"}, "notes_on_the_results": {"notes": ["Charges from +3 to −1 were calculated, in a supercell of 60 atoms whose images lie 10.2 Å apart. There, at one mean-value k-point, away from Γ, VASP relaxed 23 defect structures with PBEsol, and then, with r²SCAN, the best at each charge that the defect held. A relaxation stops, often at its first step in the second functional, once it is predicted to gain under 4 meV more in the first or 8 meV in the second, and that gain is counted. One that runs out of steps may have up to 50 meV left. The size correction (after Kumagai and Oba) uses a static permittivity of 7.2.", "VASP then relaxed the perfect cell and five of the defect's structures in DD-RSH-CAM, on the same lattice. The perfect cell's atoms hardly moved. The valence-band top is the perfect cell's highest level, moved by r²SCAN's step from its k-point to the true top, and the gap of 13.3 eV is DD-RSH-CAM's by our DFT code. DD-RSH-CAM's share of exact exchange falls from 100% at short range to 46% at long range, which is the inverse of the crystal's electronic permittivity, and is half way between at 0.3 Å. Our DFT code then relaxed each of VASP's DD-RSH-CAM supercells further, with its own PAW files, starting from VASP's spins, and sought no other spin. The hybrid's structures, energies and forces, the potentials for its size corrections and the perfect cell's moves, gain and levels are all our DFT code's. VASP's runs give only the shapes and heights of the defect's orbitals, which decide whether a state counts, and the atoms' shares of the spin.", "With r²SCAN, VASP also relaxed the states that are stable or nearly so in a larger supercell, of 117 atoms whose images lie 12.8 Å apart, and corrected them likewise. That changed their energies by +0.44 eV at +3, +0.21 eV at +2, +0.02 eV at +1, 0.00 eV at 0 and 0.00 eV at −1. DD-RSH-CAM wasn't run in that cell, and its energies at those charges are given the same changes. A still larger cell might move a level by up to as much again, either way.", "As the Fermi level rises through the gap, the defect's charge goes from +3 to +2, then +1, then 0, then −1. (+3/+2) lies 2.36 eV above the valence-band top and 10.98 eV below the conduction-band bottom. (+2/+1) lies 4.07 eV above the valence-band top and 9.27 eV below the conduction-band bottom. (+1/0) lies 8.07 eV above the valence-band top and 5.27 eV below the conduction-band bottom. (0/−1) lies 12.30 eV above the valence-band top and 1.04 eV below the conduction-band bottom.", "At a charge of +3, it has 8 F at 1.79 to 1.96 Å, where Ca had 8 F at 2.36 Å, and 8 F atoms have moved 0.8 Å off their sites. At a charge of +2, with one unpaired electron and 98% of the atoms' spin on one V, it has 8 F at 1.92 to 1.99 Å, where Ca had 8 F at 2.36 Å, and 8 F atoms have moved 0.7 Å off their sites. At a charge of +1, with two unpaired electrons and 99% of the atoms' spin on one V, it has 8 F at 2.11 Å, where Ca had 8 F at 2.36 Å. At a charge of 0, with three unpaired electrons and 99% of the atoms' spin on one V, it has 8 F at 2.19 to 2.62 Å, where Ca had 8 F at 2.36 Å. At a charge of −1, with four unpaired electrons and 98% of the atoms' spin on one V, it has 4 F at 2.26 Å, where Ca had 8 F at 2.36 Å.", "At a charge of 0 the defect can capture a hole from the valence-band top, which frees 8.07 eV. The atoms then move, by 3.8 amu^½ Å in mass-weighted distance, and give 2.36 eV to phonons, so the emission peaks at 5.71 eV. Of that relaxation, 0.76 eV is the correction for the cell's size, mostly for the ions' polarisation beyond it. The motion and its forces are only those within the cell. By the forces that set off that motion, the phonons' mean energy is 47 meV, and so the Huang–Rhys factor is 50. That makes the band 0.78 eV wide at half its height in the cold, and 0.92 eV at 300 K. The two states' parabolas cross 3.4 eV up, which is the classical barrier to capture without light. Any error in DD-RSH-CAM's gap passes into these energies. Stiff modes rule the phonons' mean energy, so the Huang–Rhys factor is a lower bound. This isn't the light of a transition within V's own d or f shells, which wasn't calculated. This hybrid's light wasn't checked against measurement.", "Places off the site weren't searched at a charge of +3, and so small an ion may lie lower at one. Only the nearest neighbours are listed, so longer bonds may be left out.", "In the study in r²SCAN, the last hole at a charge of +3 is bound hardly more deeply, if at all, than one that traps itself in the perfect crystal, which gains 1.76 eV with its self-interaction avoided. So it may belong or pass to the host, and that charge may not be stable. In our tests on seven alkali halides, DD-RSH-CAM's gap was within 0.45 eV of the measured one in five, and 0.8 and 1.3 eV too wide in the two fluorides. So this gap may be too wide, and levels may lie nearer one edge or both than is given.", "The remaining notes are on the crystal's structure and ground state.", "Only estimates put some other structures of this formula higher, so one may still be lower. They rest partly on a stored DFT result in our DFT code's r²SCAN+rVV10, shifted by a fit to the scale of our DFT code's r²SCAN, and partly on a structure that a learned potential relaxed, and DFT didn't."]}, "run_times": {"this_property": ["Our DFT code, r²SCAN DFPT permittivity and Born charges with their ground state (3 atoms, 6×6×6 k-mesh, 6×6×6 k-mesh for the density and further k-points of its own for the field's response): 4 s on 4 vCPUs (Intel Xeon 6975P-C).", "Our DFT code, RPA@r²SCAN dielectric matrix at one q-point with its ground state (3 atoms, 2×2×2 k-mesh, 361 empty bands, 150 eV screening cutoff): 2 s on 4 vCPUs (AMD EPYC).", "Our DFT code, DD-RSH-CAM single point (3 atoms, 5×5×5 k-mesh): 4 s on 16 vCPUs (AMD EPYC).", "Our DFT code, DD-RSH-CAM's screened stand-in single point with band energies (3 atoms, 5×5×5 k-mesh, bands at 3 k-points): 4 s on 16 vCPUs (AMD EPYC).", "Our DFT code, r²SCAN single point (3 atoms, 6×6×6 k-mesh): 3 s on 4 vCPUs (AMD EPYC).", "Our DFT code, HSE06 single point with band energies (3 atoms, 5×5×5 k-mesh, bands at 3 k-points): 5 s on 16 vCPUs (AMD EPYC).", "Our DFT code, r²SCAN single point with band energies (3 atoms, 432 k-points, bands at 4 k-points): 3 s on 4 vCPUs (AMD EPYC).", "Our DFT code, r²SCAN DFPT Γ-point phonons, permittivity and Born charges with their ground state (3 atoms, 6×6×6 k-mesh, 6×6×6 k-mesh for the density and further k-points of its own for the field's response): 6 s on 4 vCPUs (AMD EPYC).", "pydefect, finite-size charge corrections, 36 runs: 2 to 4 s each on 4 vCPUs, summing to 94 s.", "Our DFT code, DD-RSH-CAM single point of a supercell, 2 runs (60 atoms, 1 k-point): 2.8 min and 14 min (spin-polarised) on 4 vCPUs (Intel Xeon).", "Our DFT code, DD-RSH-CAM further relaxation of a supercell's atoms, 6 runs (60 atoms, 1 k-point): from 6.6 min (3 steps) to 99 min (spin-polarised, 8 steps) on 4 vCPUs (Intel Xeon), summing to 3.8 h.", "Its runs, timed or not, include those on the perfect crystal, and the semilocal search for the defect's structures."]}}